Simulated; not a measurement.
{"formula": "RbSmO2", "space_group": "R-3m", "property": "point defect", "of": {"defect": "Rb on Sm's site"}, "method": {"name": "DD-RSH-CAM supercell at one k-point, with the atoms held where r²SCAN left them after a search in PBEsol, and corrected for its size", "program": "VASP 6.6.1, with our DFT code for the band gap and the permittivities, and pydefect 0.10.1 for the correction"}, "notes": ["Charges from 0 to −2 were calculated, in a supercell of 48 atoms whose images lie 9.9 Å apart. There, at one mean-value k-point, away from Γ, VASP relaxed eight defect structures with PBEsol, and then, with r²SCAN, the best at each charge that the defect held. A relaxation stops, often at its first step in the second functional, once it is predicted to gain under 4 meV more in the first or 8 meV in the second, and that gain is counted. One that runs out of steps may have up to 50 meV left. The size correction (after Kumagai and Oba) uses a static permittivity of 10.3 to 19.0 by axis.", "Only the nearest neighbours are listed, so longer bonds may be left out.", "In our tests on nine oxides of Zn, Cd or main-group metals, DD-RSH-CAM's gap was always wider than the measured one, by 0.7 eV on average. So this gap may be too wide, and levels may lie nearer one edge or both than is given.", "The remaining notes are on the crystal's structure and ground state.", "Sm is calculated as trivalent, with its 4f electrons held in the core, so their moment and levels are left out. Its PAW file is pslibrary's, regenerated with an added f projector that was set by agreement with VASP.", "Sm's empty 4f level may really lie below the conduction band, and narrow the gap.", "The gap in r²SCAN is usually too narrow, unless a real 4f level lies inside it."], "caution": "Some of these results are doubtful; see the notes after them.", "structure": {"cell": {"a": 3.582, "c": 19.619}, "sites": [["Rb", "3a", 0, 0, 0], ["Sm", "3b", 0, 0, 0.5], ["O", "6c", 0, 0, 0.2267]], "relaxed_in": "r²SCAN", "starting_structure": "a measured one from the Crystallography Open Database"}, "values": {"host_band_gap_eV": 6.52, "stable_charges": [0, -1, -2], "further_charges_may_be_stable": true, "transition_levels": [{"charges": "0/-1", "above_valence_band_eV": null, "below_conduction_band_eV": null}, {"charges": "-1/-2", "above_valence_band_eV": 2.62, "below_conduction_band_eV": 3.9}]}, "ground_state": {"method": "r²SCAN", "program": "our DFT code", "energy_above_hull_meV_per_atom": 0, "magnetic_order_without_4f_moments": "none"}, "notes_on_the_results": {"notes": ["VASP then ran DD-RSH-CAM on three of the defect's structures and on the perfect cell, with the atoms held. Those are the states that were stable in r²SCAN or might become so, and the hybrid hasn't tested any other charge. The valence-band top is the perfect cell's highest level, moved by r²SCAN's step from its k-point to the true top, and the gap of 6.5 eV is DD-RSH-CAM's by our DFT code. The 4f electrons of Sm are held in the core, so any band edge, level or trapping that they would bring is left out. DD-RSH-CAM's share of exact exchange falls from 100% at short range to 28% at long range, which is the inverse of the crystal's electronic permittivity, and is half way between at 0.4 Å.", "As the Fermi level rises through the gap, the defect's charge goes from 0 to −1, then −2. (0/−1) isn't settled: at a charge of 0, a further hole may well be held like the one before it, but this method can't show by how much. (−1/−2) lies 2.62 eV above the valence-band top and 3.90 eV below the conduction-band bottom. It isn't known whether the defect can turn positive.", "Counting from the valence-band top, the study from r²SCAN's energies, in HSE06's gap of 4.9 eV, has (0/−1) not settled; (−1/−2) at 1.55 eV. That puts (−1/−2) 3.38 eV below HSE06's conduction-band bottom. That study's energy at a charge of −1 isn't plain r²SCAN's, whose self-interaction tends to spread a carrier. The trapped hole's energy is taken from its orbital, as calculated in the same structure without that carrier.", "At a charge of −2, it has 6 O at 2.73 Å, where Sm had 6 O at 2.38 Å. At a charge of −1, with one unpaired electron and 86% of the atoms' spin on one O, it has 6 O at 2.65 to 2.74 Å, where Sm had 6 O at 2.38 Å.", "At a charge of −1, DD-RSH-CAM leaves a force of 0.8 eV/Å, net of any in the perfect cell, on an atom, so that state might gain up to some tenths of an eV by relaxing. With self-interaction taken out, the study in r²SCAN traps a hole 1.55 eV from the valence-band top, at a charge of −1. Methods can differ by half an eV or more on such a carrier, even on one structure.", "Another form of this crystal is 1 meV per atom lower, so this one may be unstable to a distortion that this supercell can't hold."], "on_the_method": {"known_error": "This sort of defect wasn't checked systematically, but donors' levels deeper than 0.1 eV were 0.4 eV from measured ones on average, and anion vacancies' 0.2 eV."}}, "run_times": {"this_property": ["Our DFT code, r²SCAN DFPT permittivity and Born charges with their ground state (4 atoms, 196 k-points, 256-point k-mesh for the field's response in a reduced basis, 672-point k-mesh for the sum of the electric susceptibility): 92 s on 4 vCPUs (AMD EPYC).", "Our DFT code, RPA@r²SCAN dielectric matrix at one q-point with its ground state (4 atoms, 16 k-points, 652 empty bands, 150 eV screening cutoff): 8 s on 4 vCPUs (Intel Xeon).", "Our DFT code, DD-RSH-CAM single point (4 atoms, 81 k-points): 13 s on 16 vCPUs (Intel Xeon).", "Our DFT code, DD-RSH-CAM's screened stand-in single point with band energies (4 atoms, 81 k-points, bands at 3 k-points): 20 s on 16 vCPUs (Intel Xeon).", "Our DFT code, r²SCAN single point (4 atoms, 196 k-points): 5 s on 4 vCPUs (Intel Xeon).", "Our DFT code, HSE06 single point with band energies (4 atoms, 81 k-points, bands at 3 k-points): 22 s on 16 vCPUs (Intel Xeon).", "Our DFT code, r²SCAN single point with band energies (4 atoms, 256 k-points, bands at 4 k-points): 4 s on 4 vCPUs (Intel Xeon).", "Our DFT code, r²SCAN DFPT Γ-point phonons, permittivity and Born charges with their ground state (4 atoms, 196 k-points, 256-point k-mesh for the field's response in a reduced basis, 672-point k-mesh for the sum of the electric susceptibility): 3.6 min on 4 vCPUs (Intel Xeon).", "pydefect, finite-size charge corrections, 14 runs: 2 to 4 s each on 4 vCPUs (Intel Xeon), summing to 33 s.", "Its runs, timed or not, include those on the perfect crystal, and the semilocal search for the defect's structures."]}}